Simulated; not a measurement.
{"step": "HCl* + O* → OH* + Cl*", "face": "C54-TiSi₂(111)", "about": "Part of a network of reactions for the thermal atomic layer deposition of TiSi2 on itself. The slab was cut from the crystal at rev-vdW-DF2's lattice (a = 4.805, b = 8.267, c = 8.541 Å), and is 6.9 Å thick, with its lowest 42% of atoms held and Si outermost. In rev-vdW-DF2 it had the lowest surface energy of 26 endings of 9 low-index faces that aren't polar, each in its smallest cell, at chemical potentials midway between those of the film's equilibria with its two neighbouring solids. In rev-vdW-DF2's tests of this slab with Cl, CO and an adatom, a finer k-mesh than the energies' moved an energy of adsorption by up to 0.01 eV (1.1%), a wider cell (where the site was the same) by 0.006 eV (0.5%), and more held layers by 0.04 eV (3.5%), where the percentages are of those energies' mean size. The film is taken to be this form of the crystal, though it may grow in another, or be amorphous.", "method": "Plane-wave PAW DFT in our DFT code. rev-vdW-DF2 made the structures and vibrations, from starts that learned potentials proposed, and r²SCAN+rVV10, optB88-vdW and RPBE are single points on those structures. optB88-vdW is close kin to rev-vdW-DF2, so their agreement shows little, and RPBE has no dispersion, so it binds large fragments too weakly. A star marks what is adsorbed. Each fragment is alone in its cell on a clean face, where a film that grows is crowded and rough. Energies are electronic, with no zero-point energy unless they say so. The slab is Ti24Si48, with its lowest 30 atoms held, in a cell of 1.36 nm² by 22.5 Å, with a dipole correction. Its k-mesh is 2×2 shifted for structures and 3×3 for energies, which are extrapolated from a Gaussian smearing of 0.2 eV. Each energy had a search for lower electronic states. rev-vdW-DF2's also tested for a magnet, and the other methods have spin only where it found one. Wavenumbers are with the slab held still, so by the reduced mass the stretch of a bond to one of its atoms is too low, by up to about half where that atom is much the lighter. Reactants and products are each at their lowest found, and apart, from runs that aren't among those timed here. Atoms count as bonded within 1.22 times the sum of their covalent radii plus 0.1 Å, and hollows of different stacking aren't told apart.", "search": "The learned potential PET-MAD began 18 scans and 40 guesses with the bonds half made, and refined the lowest, which it also tried at 24 other places. Another learned potential climbed from 32 copies of the lowest tops. DFT tried 4 of the lowest paths, and a lower one may exist. Moves between sites and conformers are taken to be faster than the step. One calculator jumped between all these structures, which is the likely cause of any warning on its trajectory's energy.", "known_errors": ["Against 15 barriers of small molecules on Ru, Rh, Ir and NiAl, derived from measurements (three are those of functionals that match molecular beams, one of them RPBE), the mean absolute error was 0.41 eV (46% of the mean size) in rev-vdW-DF2, 0.50 (55%) in r²SCAN+rVV10, 0.35 (39%) in optB88-vdW and 0.16 (18%) in RPBE. On average rev-vdW-DF2 put the 7 from the gas 0.56 eV (77%) too low, the 5 splittings on the surface 0.29 eV (31%) too low and the 3 recombinations 0.28 eV (22%) too high. In rev-vdW-DF2, 29 differences between them of over 0.2 eV (0.87 on average) were 58% off, and 86% had the right sign. So rev-vdW-DF2 missed our pass mark (0.2 eV and 25%, with differences under 50% off and 85% right in sign). RPBE met it. Trends between faces are barely tested. No measured case had a halogen, a precursor or a large ligand, or was on Mo or a silicide.", "A random 162 steps were searched again on PET-MAD alone, about three times as hard and from another seed. In rev-vdW-DF2 its top was over 0.1 eV lower (about 14% of a typical barrier) in 24, and that much higher in 11. Only 10 of the lower ones were converged saddles that lead to the products, and those were at most 0.5 eV lower.", "As a test of the program alone, VASP made r²SCAN+rVV10 single points on the same structures for 1099 steps of smaller fragments without spin. Its barriers differed from our DFT code's by a mean 0.004 eV (0.6% of their mean size), and by at most 0.03."], "outcome": "The top is a saddle that was converged on DFT's forces, with a negative curvature along its mode. DFT relaxations from its two sides gave the structures before and after it. Those could stop at 0.05 eV/Å, so either may be a shelf and no true minimum.", "top_above_the_reactants_eV": {"rev-vdW-DF2": -0.05, "r²SCAN+rVV10": -0.03, "optB88-vdW": -0.03, "RPBE": 0.12, "range": "0.17 eV, of values near zero (0.02 eV without RPBE)"}, "reaction_energy_eV": {"rev-vdW-DF2": -0.53, "r²SCAN+rVV10": -0.62, "optB88-vdW": -0.46, "RPBE": -0.39, "range": "0.23 eV, 46% of their mean size (0.16 eV without RPBE)", "signs": "agree"}, "rates": {"about": "By transition-state theory, at kT/h over the highest in free energy of the top and the two sides, with no tunnelling, diffusion or count of equivalent paths. Where two fragments meet, a constant is per site, and is to be multiplied by both coverages. The adsorbate's atoms vibrate harmonically on a rigid slab, with imaginary modes and those under 50 cm⁻¹ raised to that, which understates the entropy of what is loosely bound.", "°C": [200, 300, 400], "forward": {"rev-vdW-DF2_zero_point_change_to_the_top_eV": -0.04, "rev-vdW-DF2_prefactor_over_the_top_at_300_°C_per_s": "3.4e+11", "log10_rate_constant_per_s": {"rev-vdW-DF2": [12.5, 12.3, 12.2], "r²SCAN+rVV10": [12.3, 12.1, 12.0], "optB88-vdW": [12.3, 12.2, 12.1], "RPBE": [10.7, 10.8, 10.9], "range": [1.8, 1.5, 1.3], "range_without_RPBE": [0.2, 0.2, 0.2]}}, "backward": {"rev-vdW-DF2_zero_point_change_to_the_top_eV": -0.15, "rev-vdW-DF2_prefactor_over_the_top_at_300_°C_per_s": "4.4e+12", "log10_rate_constant_per_s": {"rev-vdW-DF2": [9.1, 9.7, 10.2], "r²SCAN+rVV10": [7.9, 8.8, 9.4], "optB88-vdW": [9.7, 10.2, 10.6], "RPBE": [8.7, 9.4, 9.9], "range": [1.8, 1.4, 1.2], "range_without_RPBE": [1.8, 1.4, 1.2]}}}, "in_rev-vdW-DF2": {"apart": {"HCl*": "no bond to the slab", "O*": "O to 1 Si and 1 Ti", "Cl*": "Cl to 1 Si and 1 Ti", "OH*": "O to 1 Si and 1 Ti"}, "along_the_path": {"before": {"eV_against_the_top_on_the_structures_mesh": -0.08, "parting_Cl1–H2_Å": 1.33, "forming_H2–O3_Å": 1.7, "bonded": "O to 1 Si and 1 Ti"}, "top": {"eV_against_the_top_on_the_structures_mesh": 0.0, "parting_Cl1–H2_Å": 1.49, "forming_H2–O3_Å": 1.29, "bonded": "O to 1 Si and 1 Ti"}, "after": {"eV_against_the_top_on_the_structures_mesh": -0.42, "parting_Cl1–H2_Å": 2.24, "forming_H2–O3_Å": 0.99, "bonded": "Cl to 1 Si; O to 1 Si and 1 Ti"}}, "at_the_top": {"bonds_to_the_slab_Å": {"O3–Si(s)": [1.66], "O3–Ti(s)": [2.05]}, "own_bonds_Å": {"Cl1–H2": 1.49}, "bader_charge_e": -1.49, "bader_charges_e": {"Cl1": -0.56, "H2": 0.49, "O3": -1.43}, "work_function_eV": {"clean": 4.68, "with_it": 5.11}, "d_band_centre_of_the_bonded_atoms_when_clean_eV": 1.13, "largest_move_of_a_slab_atom_Å": 0.41, "wavenumbers_cm-1": "344i 38 109 190 293 431 817 913 1028", "structure_Å": "Cl1 0.00 0.00 2.23; H2 0.52 -1.23 1.56; O3 1.07 -2.16 0.84; Ti(s) 1.88 -1.48 -0.92; Si(s) 0.38 -3.48 0.11"}}, "notes": ["In rev-vdW-DF2, optB88-vdW the top lies below the reactants or the products, so the barrier is only the rise to the higher of those."], "notes_on_the_results": {"doubts": ["The minimum just before the top, with the reactants side by side, lies 0.15 eV below them apart, so the barrier from there is that much higher."]}, "run_times": ["a search for a fragment's poses with the learned potential PET-MAD (74 atoms): 150 s on 16 vCPUs (AMD EPYC).", "a search for a step's saddles with the learned potential PET-MAD (75 atoms): 330 s on 16 vCPUs (AMD EPYC).", "rev-vdW-DF2 search for a saddle and its ends in our DFT code, with the learned potential PET-MAD choosing the steps, 2 runs (75 atoms): 201 to 1,769 s each on 16 vCPUs (AMD EPYC, Intel Xeon).", "rev-vdW-DF2 relaxation of a slab in our DFT code (72 atoms): 25 s on 16 vCPUs (AMD EPYC).", "rev-vdW-DF2 single point on a slab in our DFT code, with a search for lower electronic states, 3 runs (72 to 75 atoms): 15 to 498 s each on 16 vCPUs (AMD EPYC, Intel Xeon).", "r²SCAN+rVV10 single point on a slab in our DFT code, with a search for lower electronic states, 2 runs (72 to 75 atoms): 68 to 293 s each on 16 vCPUs (AMD EPYC, Intel Xeon).", "optB88-vdW single point on a slab in our DFT code, with a search for lower electronic states, 2 runs (72 to 75 atoms): 23 to 48 s each on 16 vCPUs (AMD EPYC).", "RPBE single point on a slab in our DFT code, with a search for lower electronic states, 2 runs (72 to 75 atoms): 31 to 101 s each on 16 vCPUs (AMD EPYC, Intel Xeon).", "searches for saddles and their ends with a learned potential, and not DFT (75 atoms): 26 s on one shared H100.", "rev-vdW-DF2 force constants of an adsorbate by finite differences in our DFT code (75 atoms): 308 s on 16 vCPUs (AMD EPYC)."]}